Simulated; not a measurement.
{"formula": "Ti2NbSe6", "space_group": "C2/m", "property": "plasma frequency and Fermi velocity", "method": {"name": "r²SCAN+rVV10", "program": "The DFT code and BoltzTraP2 26.3.1", "known_error": "In our tests on 28 metals, its plasma frequencies missed the measured ones by 13% in the median and were mostly too high, most of all in the magnets Fe and FeSn, at 1.7 and 2.6 times the measured."}, "notes": ["BoltzTraP2 interpolated the bands from 5969 irreducible k-points. The sums over the Fermi surface are at 300 K, without spin–orbit coupling. The plasma frequency is Drude's, unscreened. All electrons are taken to have one mean free path λ, which isn't calculated. Correlations that make electrons heavier are left out."], "values": {"plasma_frequency_eV": 2.93, "rms_fermi_velocity_1e5_m_per_s": 4.39, "resistivity_times_mean_free_path_1e-16_ohm_m2": 26.1, "lowest_plasma_frequency_eV": 0.98, "highest_plasma_frequency_eV": 3.57, "resistivity_times_mean_free_path_along_best_axis_1e-16_ohm_m2": 17.8, "resistivity_times_mean_free_path_along_worst_axis_1e-16_ohm_m2": 206}, "structure": {"cell": {"a": 16.137, "b": 3.519, "c": 7.571, "beta": 108.48}, "sites": [["Ti", "4i", 0.3326, 0, 0.666], ["Nb", "2a", 0, 0, 0], ["Se", "4i", 0.1684, 0, 0.0891], ["Se", "4i", 0.1669, 0, 0.5767], ["Se", "4i", 0.4998, 0, 0.7474]], "relaxed_in": "r²SCAN+rVV10", "starting_structure": "a calculated one from the Alexandria database"}, "ground_state": {"method": "r²SCAN+rVV10", "program": "dft", "energy_above_hull_meV_per_atom": 29, "magnetic_order": "none"}, "notes_on_the_results": {"notes": ["The plasma frequency is 3.57 eV along b, 3.47 at 23° from [101] and 0.98 at 18° from [10−1], with a root mean square of 2.93. On their own k-mesh, these sums have 0.39 states per eV and atom at the Fermi level.", "The resistivity times λ is 17.8 × 10⁻¹⁶ Ω m² along b, 18.6 at 24° from [101] and 206 at 17° from [10−1], with a harmonic mean of 26.1."]}, "run_times": {"this_property": ["r²SCAN+rVV10 single point with band energies, 13 runs (9 atoms, 240 k-points): from 14 s (bands at 112 k-points) to 37 s (bands at 1,492 k-points) on 16 vCPUs (AMD EPYC), summing to 5.2 min.", "BoltzTraP2, band interpolation and Boltzmann transport, 4 runs (9 atoms, 6 bands): from 2 s (112 irreducible k-points) to 19 s (2,129 irreducible k-points) on 4 vCPUs (AMD EPYC), summing to 28 s.", "BoltzTraP2, band interpolation and Boltzmann transport (9 atoms, 6 bands, 5,969 irreducible k-points): 93 s on 32 vCPUs (AMD EPYC).", "Together these used 2.2 vCPU-hours."]}}